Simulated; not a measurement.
{"title": "Electromigration barriers: the Al adatom on Al3Zr(100)", "crystal": {"formula": "Al3Zr", "structure": "L12", "space group": "Pm-3m (221)", "r²SCAN conventional cell's edges in Å, and its angles": [4.086, 4.086, 4.086, 90.0, 90.0, 90.0]}, "face": "An ideal cut, bare and relaxed, with no search for a reconstruction or segregation. It has Al and Zr outermost. Of this plane's 2 ideal cuts it's the lowest in r²SCAN, at the exact composition. Those cuts are all between whole layers. A face with only part of its top layer wasn't among them, and can be lower.", "method": "Plane-wave PAW DFT, in a periodic slab of 80 atoms, 8.3 Å thick, with its lowest layers held, about 15 Å of vacuum and a dipole correction, at the perfect crystal's lattice at 0 K, with no spin–orbit coupling or zero-point energy. The learned potential PET-MAD proposed the starting structures, and gives none of the values. Structures and vibrations are r²SCAN's, without spin, with 0.25 eV of Gaussian smearing and k-points about 0.19 Å⁻¹ apart. Energies are single points on an interpolated mesh that is twice as fine, extrapolated from 0.15 eV of smearing to none, each with a search for lower electronic and magnetic states at 0.27 Å⁻¹. PBEsol and RPBE take those structures, scaled to their own volumes of the crystal. The smooth cutoff's middle is 360 eV in r²SCAN and 360 eV in the others.", "lab_check": "This method missed its lab check. The main method differed from 11 measured barriers of a metal's own adatom, on faces of Al, Cu, Ir, Rh and W, by 22% on average (9 too high), and gave no value for 1 more. Our limit for passing is 20%. Vacancies, formation energies and compounds' faces are unchecked.", "our_tests": "In r²SCAN, on pure metals, larger slabs moved 47 defects' easiest barriers on average by 5% of their mean size (0.29 eV at most, and 8 by over 10%), their formation energies by 10% (0.22 eV, and 22), and 39 activation energies by 4% (0.28 eV, and 7). Denser k-points moved barriers and activation energies by under 1% on average, and δD's prefactor by up to twofold. Compounds' faces weren't tested so. A search can miss a lower form or route. ", "about": "As this defect travels it carries 1 Al atom with it. A migration barrier is the highest saddle of the lowest route found on which the defect advances without end, over the lowest form that has the same atoms, which needn't lie on that route. How much it carries depends on its number too, so the activation energy adds its formation energy, with atoms taken from or given to the bulk. That is an effective energy at 300 °C, with the chemical potentials that the bulk's single defects set at the exact composition. δD is its number per area in equilibrium, with its vibrations' entropy, times its diffusion coefficient and an atom's volume, on a terrace with no steps or thermal expansion. Neither δD nor the activation energy is given where it forms for under 0.15 eV in this slab, since a face with so cheap a defect wouldn't stay as it was cut. Rates are from classical harmonic transition-state theory, with the forms in equilibrium with each other, and are poor for barriers under about 0.15 eV. All methods use r²SCAN's vibrations of all the free atoms, in which any mode under 0.9 THz counts as that, but for a saddle's unstable one. Diffusion is that of a walk on the listed hops. A hop with no prefactor of its own takes that of r²SCAN's limiting one, and a form with no vibrations of its own takes the entropy of r²SCAN's lowest. The walk's count of parallel paths can be threefold off. The temperatures stand for a working chip, an accelerated test and the hottest step in making its wiring, at zero pressure. The current's force isn't calculated here. Lengths are in Å, volumes in Å³, charges in e and moments in μB. Bader charges are rough, and are left out where the program found their basins unstable.", "search": {"about": "The potential tried the extra atom's hops, alone and in exchange with a neighbour. The defect could have at most two further misplaced atoms or empty sites, within about 5 Å, and no deeper than 1.6 Å. It sought no saddle over 7 eV. r²SCAN screened the likely hops by single points, and refined the lowest routes by climbing-image elastic bands.", "on the potential": {"forms": 1, "elastic bands": 9}, "in r²SCAN": {"single points": 6, "relaxations": 2, "elastic bands": 2}}, "supercell": [[8.1727, -8.1727, 0.0], [8.1727, 8.1727, 0.0], [0.0, 0.0, 23.0]], "top layers of the clean face, in r²SCAN": {"Al": {"mean Bader charge": -0.45}, "Zr": {"mean Bader charge": 0.83}}, "forms, with energies over each method's lowest": [{"form": 1, "energy, eV": {"r²SCAN": 0.0, "PBEsol": 0.0, "RPBE": 0.0}, "in r²SCAN": {"parts": [{"part": "Al adatom", "height over the top": 1.82, "straight beneath": "Al, 3.9 down", "neighbours": {"Al": "2 at 2.73", "Zr": "2 at 2.84"}, "Bader charge": -0.19}], "structure": {"elements, in order": "Al24Zr8Al33Zr16", "positions": [[2.0432, 2.0432, 6.5], [8.1727, -6.1295, 8.5432], [2.0432, 0.0, 8.5432], [6.1295, -2.0432, 6.5], [4.0863, -2.0432, 8.5432], [6.1295, -4.0863, 8.5432], [6.1295, 2.0432, 6.5], [4.0863, 2.0432, 8.5432], [6.1295, 0.0, 8.5432], [6.1295, 6.1295, 6.5], [12.259, -2.0432, 8.5432], [6.1295, 4.0863, 8.5432], [10.2158, -2.0432, 6.5], [8.1727, -2.0432, 8.5432], [10.2158, -4.0863, 8.5432], [10.2158, 2.0432, 6.5], [8.1727, 2.0432, 8.5432], [10.2158, 0.0, 8.5432], [2.0432, -2.0432, 6.5], [8.1727, 6.1295, 8.5432], [10.2158, 4.0863, 8.5432], [6.1295, -6.1295, 6.5], [12.259, 2.0432, 8.5432], [14.3021, 0.0, 8.5432], [0.0, 0.0, 6.5], [4.0863, -4.0863, 6.5], [4.0863, 0.0, 6.5], [4.0863, 4.0863, 6.5], [8.1727, -4.0863, 6.5], [8.1727, 0.0, 6.5], [8.1727, 4.0863, 6.5], [12.259, 0.0, 6.5], [2.0431, 2.0451, 10.602], [8.1726, -6.1282, 12.6884], [2.0433, 0.0045, 12.6854], [2.0429, 2.0255, 14.7896], [6.131, -2.0456, 10.6108], [4.0861, -2.0435, 12.6889], [6.1258, -4.0864, 12.6934], [6.1081, -2.0381, 14.761], [6.1281, 2.0455, 10.6108], [4.0864, 2.0448, 12.6891], [6.1292, -0.0001, 12.6874], [6.1501, 2.0389, 14.7625], [6.128, 6.127, 10.611], [12.259, -2.0442, 12.6899], [6.1324, 4.0863, 12.6937], [6.1507, 6.1345, 14.7611], [10.2158, -2.0451, 10.6017], [8.1727, -2.0439, 12.6893], [10.2159, -4.0866, 12.6978], [10.2158, -2.0254, 14.7928], [10.2158, 2.0435, 10.604], [8.1729, 2.0434, 12.6887], [10.2157, -0.0048, 12.6864], [10.2157, 2.0376, 14.7636], [2.0431, -2.0436, 10.6036], [8.1729, 6.1293, 12.6885], [10.216, 4.0863, 12.6842], [2.0431, -2.0374, 14.7636], [6.1309, -6.1271, 10.6107], [12.2587, 2.0435, 12.6889], [14.3022, -0.0002, 12.6874], [6.1087, -6.134, 14.7624], [2.042, 4.0848, 16.5803], [-0.0004, -0.0017, 10.6128], [-0.0008, 0.012, 14.6088], [4.0822, -4.0863, 10.6083], [4.0765, -4.0864, 14.6045], [4.0867, -0.0016, 10.6132], [4.0871, 0.0121, 14.609], [4.0847, 4.0864, 10.6132], [4.1127, 4.0868, 14.6435], [8.1742, -4.0862, 10.6129], [8.146, -4.0859, 14.6422], [8.1723, 0.0015, 10.6132], [8.1716, -0.0117, 14.6097], [8.1767, 4.0863, 10.6082], [8.1824, 4.0863, 14.6036], [12.2594, 0.0015, 10.6136], [12.2597, -0.0116, 14.6096]]}}}], "hops, with energies likewise": [{"hop": 1, "from form": 1, "to form": 1, "moves": ["Al goes 2.89 Å"], "saddle, eV": {"r²SCAN": 0.32, "PBEsol": 0.39, "RPBE": 0.34}, "r²SCAN Vineyard prefactor from form 1, THz": 8.2}], "directions": {"in any direction": {"the hops in one period of r²SCAN's route, each in some orientation and sense": [1, 1], "limiting hop": {"r²SCAN": 1, "PBEsol": 1, "RPBE": 1}, "migration barrier, eV": {"r²SCAN": 0.32, "PBEsol": 0.39, "RPBE": 0.34, "spread": "0.07 eV, or 20% of their mean size"}, "activation energy, with its formation, eV": {"r²SCAN": 1.43, "PBEsol": 1.44, "RPBE": 1.32, "spread": "0.13 eV, or 9% of their mean size"}, "rates": {"r²SCAN unstable mode, i THz": 2.1, "r²SCAN Vineyard prefactor from form 1, in the fixed cell, THz": 8.2, "log10 of the passages over one such saddle each way, per second, over the number of defects in the lowest form": {"100 °C": {"r²SCAN": 8.6, "PBEsol": 7.7, "RPBE": 8.3, "spread": 0.9}, "300 °C": {"r²SCAN": 10.1, "PBEsol": 9.5, "RPBE": 9.9, "spread": 0.6}, "400 °C": {"r²SCAN": 10.5, "PBEsol": 10.0, "RPBE": 10.4, "spread": 0.5}}}, "log10 of the defect's own diffusion coefficient at 300 °C, in cm²/s": {"r²SCAN": -4.9, "PBEsol": -5.6, "RPBE": -5.2}, "log10 of δD, in cm³/s": {"100 °C": {"r²SCAN": -28.4, "PBEsol": -28.4, "RPBE": -26.8, "spread": 1.6}, "300 °C": {"r²SCAN": -21.7, "PBEsol": -21.7, "RPBE": -20.6, "spread": 1.1}, "400 °C": {"r²SCAN": -19.8, "PBEsol": -19.8, "RPBE": -18.9, "spread": 0.9}}, "limiting saddle, in r²SCAN": {"moving atoms": [{"element": "Al", "off the straight line": 0.74, "neighbours": {"Al": "1 at 2.48", "Zr": "1 at 2.95, 2 at 3.59"}, "Bader charge": 0.05}], "structure": {"elements, in order": "Al24Zr8Al33Zr16", "positions": [[2.0432, 2.0432, 6.5], [8.1727, -6.1295, 8.5432], [2.0432, 0.0, 8.5432], [6.1295, -2.0432, 6.5], [4.0863, -2.0432, 8.5432], [6.1295, -4.0863, 8.5432], [6.1295, 2.0432, 6.5], [4.0863, 2.0432, 8.5432], [6.1295, 0.0, 8.5432], [6.1295, 6.1295, 6.5], [12.259, -2.0432, 8.5432], [6.1295, 4.0863, 8.5432], [10.2158, -2.0432, 6.5], [8.1727, -2.0432, 8.5432], [10.2158, -4.0863, 8.5432], [10.2158, 2.0432, 6.5], [8.1727, 2.0432, 8.5432], [10.2158, 0.0, 8.5432], [2.0432, -2.0432, 6.5], [8.1727, 6.1295, 8.5432], [10.2158, 4.0863, 8.5432], [6.1295, -6.1295, 6.5], [12.259, 2.0432, 8.5432], [14.3021, 0.0, 8.5432], [0.0, 0.0, 6.5], [4.0863, -4.0863, 6.5], [4.0863, 0.0, 6.5], [4.0863, 4.0863, 6.5], [8.1727, -4.0863, 6.5], [8.1727, 0.0, 6.5], [8.1727, 4.0863, 6.5], [12.259, 0.0, 6.5], [2.0424, 2.0384, 10.6044], [8.1675, -6.1201, 12.7107], [2.0419, 0.0053, 12.6918], [2.0383, 2.0245, 14.7702], [6.1247, -2.0439, 10.6044], [4.0916, -2.0444, 12.6918], [6.1388, -4.0914, 12.7107], [6.1108, -2.048, 14.7702], [6.1283, 2.042, 10.6207], [4.0907, 2.0487, 12.7048], [6.135, 0.0044, 12.7048], [6.1266, 2.0403, 14.7837], [6.1369, 6.1287, 10.5974], [12.3158, -2.044, 12.6552], [6.1189, 4.0759, 12.7124], [6.1313, 6.1248, 14.7774], [10.2171, -2.0419, 10.6153], [8.1336, -2.0449, 12.6519], [10.2141, -4.1253, 12.6519], [10.2531, -2.0059, 14.3914], [10.215, 2.0506, 10.5974], [8.1622, 2.0326, 12.7124], [10.215, 0.0569, 12.6552], [10.2111, 2.045, 14.7774], [2.0423, -2.044, 10.6058], [8.1627, 6.1273, 12.6931], [10.2136, 4.0764, 12.6931], [2.0407, -2.0456, 14.7766], [6.1325, -6.1265, 10.62], [12.269, 2.0415, 12.6995], [14.3005, 0.0101, 12.6995], [6.1301, -6.1289, 14.7797], [1.5295, 5.6155, 16.7509], [-0.0001, -0.0014, 10.616], [-0.002, -0.0056, 14.6125], [4.0849, -4.0864, 10.616], [4.0808, -4.0883, 14.6125], [4.086, -0.0004, 10.6162], [4.0841, -0.0022, 14.6139], [4.0932, 4.0797, 10.6055], [4.0319, 4.1153, 14.6568], [8.1671, -4.0918, 10.603], [8.2212, -4.0377, 14.6755], [8.166, 0.0069, 10.6055], [8.2016, -0.0543, 14.6567], [8.1711, 4.0848, 10.6193], [8.1727, 4.0864, 14.6144], [12.2668, 0.0078, 10.6058], [12.2411, -0.0179, 14.6354]]}}}}, "for reference, copper's adatom on (111), calculated alike": {"migration barrier, eV": {"r²SCAN": 0.05, "PBEsol": 0.05, "RPBE": 0.05}, "activation energy, with its formation, eV": {"r²SCAN": 0.94, "PBEsol": 0.99, "RPBE": 0.75}}, "run_times": ["r²SCAN relaxation of the crystal, and its stresses in each functional, in the DFT code (4 atoms): 23 s on 16 vCPUs (AMD EPYC).", "r²SCAN relaxation of the clean face in the DFT code (10 atoms): 14 s on 16 vCPUs (Intel Xeon).", "r²SCAN relaxation, 3 runs (80 to 81 atoms): 9 to 10 s each on one H100.", "r²SCAN single point, with a search for lower electronic states, in the DFT code, 3 runs (80 to 81 atoms): 22 to 28 s each on one H100.", "PBEsol single point, with a search for lower electronic states, in the DFT code, 3 runs (80 to 81 atoms): 14 to 18 s each on one H100.", "RPBE single point, with a search for lower electronic states, in the DFT code, 3 runs (80 to 81 atoms): 17 to 20 s each on one H100.", "r²SCAN vibrations in the DFT code (80 atoms): 17 s on one H100.", "search for forms and paths on a learned potential (81 atoms): 301 s on 16 vCPUs (AMD EPYC).", "r²SCAN single points on proposed structures in the DFT code (81 atoms): 344 s on 16 vCPUs (AMD EPYC 9755).", "r²SCAN climbing-image elastic band in the DFT code, 2 runs (81 atoms): 19 to 23 s each on one H100.", "r²SCAN vibrations, for some of the atoms, in the DFT code, 5 runs (81 atoms): 39 to 75 s each on one H100."]}